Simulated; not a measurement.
{"formula": "Ba4Au3Al", "space_group": "Pmm2", "property": "Bader charges", "method": {"name": "r²SCAN, with Bader's analysis of the density", "program": "our DFT code", "known_error": "In our tests on over 100 crystals, our DFT code's and VASP's mean charges of an element differed by 0.01 e in the median, and by about 0.3 e at most, in perchlorates, where our DFT code's match a calculation with all the electrons."}, "notes": ["Sites are numbered by element in the order of the structure's list, and are given only where an element's atoms differ by 0.05 e or more.", "A Bader charge is not an oxidation state: in a salt it's usually smaller, and in an alloy it also counts how the atoms share the space.", "Our own script averages the atoms' charges, and gives any maximum of the density on a bond between two like atoms of a non-metal or metalloid to those atoms.", "Electrons between the atoms, as in an electride, count as an atom's unless the density has a maximum there.", "The values leave out spin–orbit coupling."], "values": {"mean_charges_e": {"Ba": 1.15, "Au": -1.46, "Al": -0.21}, "charges_of_unlike_sites_e": {"Ba1": 1.12, "Ba2": 1.13, "Ba3": 1.17, "Ba4": 1.17, "Au1": -1.22, "Au2": -1.23, "Au3": -1.94}, "mean_basin_volumes_Å3": {"Ba": 32.2, "Au": 39.4, "Al": 32.0}}, "structure": {"cell": {"a": 4.683, "b": 4.838, "c": 12.312}, "sites": [["Ba", "1a", 0, 0, 0], ["Ba", "1b", 0, 0.5, 0.2942], ["Ba", "1c", 0.5, 0, 0.5131], ["Ba", "1d", 0.5, 0.5, 0.7793], ["Au", "1a", 0, 0, 0.7185], ["Au", "1b", 0, 0.5, 0.5712], ["Au", "1c", 0.5, 0, 0.1931], ["Al", "1d", 0.5, 0.5, 0.0964]], "relaxed_in": "r²SCAN", "starting_structure": "a calculated one from the Alexandria database"}, "ground_state": {"method": "r²SCAN", "program": "our DFT code", "energy_above_hull_meV_per_atom": 57, "magnetic_order": "none"}, "run_times": {"this_property": ["Our DFT code, r²SCAN single point with Bader charges (8 atoms, 336 k-points): 49 s on 4 vCPUs (AMD EPYC)."]}}